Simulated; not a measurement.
{"material": "amorphous Zn₅₆Hf₂₄Zr₁₁In₉ oxide", "nominal_atomic_percent": {"Hf": 10.02, "In": 3.76, "O": 58.25, "Zn": 23.38, "Zr": 4.59}, "how_its_cells_were_made": "The learned potential PET-MAD-S 1.6 cooled 6 melts of about 101 atoms (starting temperature 3900 to 4500 K) at 86 to 98 K/ps, with its pressure corrected to DFT's, to 45% of their starting temperature, and then to 300 K in a few ps. VASP, in r²SCAN+rVV10 without spin, then relaxed each glass's atoms and volume at 0 K. Springs kept the hot anions from pairing. So fast a quench leaves more disorder than a real glass has, and the composition may really crystallise or unmix.", "cell": "Number 5 of 6. One cell's values scatter about the glass's.", "atoms_in_the_cell": {"Hf": 10, "In": 4, "O": 60, "Zn": 24, "Zr": 5}, "structure": {"method": "A learned potential's quench, last relaxed in r²SCAN+rVV10 by our DFT code.", "cubic_cell_side_angstrom": 11.014, "positions_angstrom": {"Hf": [[8.88, 1.96, 0.27], [6.61, 5.15, 1.04], [3.78, 4.17, 7.03], [0.89, 0.83, 10.57], [3.82, 0.82, 9.26], [9.53, 5.99, 6.02], [10.4, 9.11, 8.56], [7.2, 10.9, 7.73], [6.75, 2.09, 2.62], [2.65, 10.11, 6.52]], "In": [[9.2, 6.07, 9.41], [8.99, 8.13, 0.94], [6.82, 7.05, 3.77], [6.46, 8.22, 9.86]], "O": [[6.15, 9.16, 8.05], [10.26, 7.3, 7.51], [0.78, 5.46, 9.67], [3.38, 10.0, 8.34], [1.89, 1.25, 8.81], [10.65, 8.63, 2.1], [0.18, 5.28, 2.73], [10.57, 2.12, 9.72], [4.67, 9.21, 1.74], [7.71, 5.5, 2.78], [8.91, 4.23, 5.36], [1.82, 0.04, 2.9], [3.88, 5.53, 8.52], [2.89, 0.05, 10.97], [9.81, 7.94, 10.05], [4.15, 11.0, 5.47], [5.14, 6.08, 2.8], [7.52, 9.34, 0.11], [6.88, 1.74, 6.89], [2.55, 8.29, 5.82], [3.97, 1.59, 2.47], [1.92, 3.72, 7.4], [2.7, 3.79, 3.04], [0.65, 9.95, 9.84], [7.27, 10.15, 5.84], [1.66, 0.76, 5.75], [4.29, 2.26, 7.81], [5.84, 0.57, 9.08], [2.61, 7.24, 2.99], [7.8, 6.88, 5.63], [10.4, 7.33, 4.63], [7.33, 6.77, 8.6], [5.42, 8.1, 4.96], [1.68, 2.57, 0.56], [7.74, 3.33, 1.28], [5.98, 4.17, 7.36], [8.04, 2.15, 9.4], [5.4, 3.67, 1.96], [8.44, 1.93, 3.68], [10.16, 3.55, 0.89], [8.52, 6.03, 0.4], [4.52, 2.41, 10.4], [5.73, 6.9, 0.29], [10.26, 1.82, 6.59], [6.35, 0.13, 3.34], [0.64, 5.58, 5.9], [0.58, 9.65, 6.94], [7.39, 0.88, 1.09], [9.61, 4.68, 7.93], [2.89, 7.68, 10.78], [10.39, 0.63, 0.93], [9.96, 10.55, 4.21], [6.41, 4.38, 10.14], [3.47, 5.15, 0.64], [3.99, 5.45, 5.41], [3.64, 2.84, 5.27], [9.01, 10.43, 8.3], [6.05, 3.07, 4.44], [0.61, 2.68, 3.96], [7.83, 8.59, 2.77]], "Zn": [[0.75, 7.7, 5.99], [9.44, 8.73, 3.85], [9.84, 2.63, 4.79], [6.6, 10.05, 1.67], [7.24, 3.53, 5.94], [0.63, 3.38, 2.11], [6.7, 8.05, 6.63], [9.38, 4.97, 2.01], [5.56, 9.97, 4.64], [2.47, 9.27, 9.98], [2.67, 5.89, 10.0], [0.69, 7.16, 2.86], [3.51, 10.75, 1.86], [5.8, 5.64, 8.74], [0.41, 3.79, 10.43], [8.09, 0.16, 4.39], [10.74, 0.06, 5.87], [1.18, 4.67, 4.33], [9.46, 2.67, 8.13], [11.01, 10.59, 2.47], [3.67, 7.26, 4.66], [0.65, 5.08, 7.79], [1.14, 2.02, 7.22], [5.11, 1.63, 5.95]], "Zr": [[2.44, 1.65, 3.99], [3.95, 7.31, 1.44], [3.61, 3.19, 0.97], [4.51, 4.27, 3.84], [6.14, 2.73, 8.96]]}}, "density": {"method": "The volume that VASP's r²SCAN+rVV10 gave after the learned potential's quench.", "known_error": "It was 4% from the measured density (root mean square) in 45 oxide glasses and dense films.", "g_per_cm3": 6.5}, "thermal_conductivity": {"method": "Calculated by the harmonic theory of Allen and Feldman, in r²SCAN+rVV10 without spin, by our plane-wave PAW DFT code. That relaxed the cell's atoms again at its volume, to 0.003 eV/Å, and found its force constants by perturbation theory, at 500 eV and Γ. They were interpolated to 4×4×4 wavevectors, with the long-ranged forces of the Born charges. A mode's diffusivity sums its couplings to the others by the heat flux, and we gave that sum's delta function a Gaussian's standard deviation of 0.93 meV, which is four spacings of the lower half of the modes. The modes have Bose–Einstein statistics, and the structure is frozen at every temperature. Anharmonicity, the long free paths of sound waves, any electrons' heat and a film's interfaces are left out.", "known_error": "It usually reads low, and it failed its check on films. For about 55 bulk oxide glasses at room temperature, it gave a median 0.8 of the measured value, and 0.65 to 1.1 for eight in ten. About a quarter of those were measured as diffusivities, which we multiplied by our own heat capacities. For 19 oxide and nitride films the median was 0.8 too, but that range was 0.5 to 1.6, and it predicted the changes between one laboratory's films no better than assuming none. In–Zn and In–Ga–Zn oxides read 0.45 to 0.75, and no oxide of Hf or Zr could be checked. Other temperatures are nearly unchecked, and the cold values can be much lower still, as Si₃N₄'s was at 100 K.", "cautions": ["Some of these results are doubtful; see the notes after them."], "at_300_k_w_per_m_k": 0.742, "along_x_y_and_z_at_300_k_w_per_m_k": [0.761, 0.737, 0.728], "by_temperature_w_per_m_k": {"100 K": 0.413, "150 K": 0.541, "200 K": 0.632, "250 K": 0.697, "300 K": 0.742, "400 K": 0.797, "500 K": 0.828, "600 K": 0.846}, "notes_on_the_results": {"cautions": ["In this cell, the Bragg reflections are near or over our limit for a glass, so there may be some crystalline order."]}}, "dielectric_response": {"method": "Perturbation theory in r²SCAN+rVV10 by our DFT code, on a shifted 2×2×2 mesh, with the ions' part from the harmonic modes at Γ. One soft mode can dominate that part in a cell.", "known_error": "These weren't themselves checked against measurements. In 356 oxide cells both constants were a median 2% above those of a method in VASP, whose static constant erred by about 25% against measured oxides. That one was 1.6 to 1.8 times too high for five of nine films with much La or Zr, and only 0.4 to 0.6 of the four highest measured constants, those of Nb₂O₅, SrTa₂O₆, LaLuO₃ and a bismuth borate.", "electronic_dielectric_constant": 4.07, "static_dielectric_constant": 14.7, "mean_born_charges_e": {"Hf": 4.8, "In": 3.08, "O": -2.26, "Zn": 2.12, "Zr": 4.85}}, "run_times": ["r²SCAN+rVV10 relaxation, perturbation theory with a field and Allen–Feldman sums in our DFT code (103 atoms): 695 s on 16 vCPUs (AMD EPYC)."]}